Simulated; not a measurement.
{"formula": "La2ZnPdO6", "space_group": "P2_1/c", "property": "doping limits", "method": {"name": "r²SCAN supercells of the charged native defects, at one k-point, corrected for their size, and set against HSE06's band edges", "program": "VASP 6.6.1, with our DFT code for the band edges and the permittivity, and pydefect 0.10.1 for the correction", "known_error": "Where two crystals' limits differed by 0.75 eV or more, the one with the lower value had reached the higher measured carrier density in 26 of 26 p-type pairs, mostly against three oxides, and 36 of 47 n-type ones, and in wide gaps the limits can be too hopeful by 0.7 eV or more."}, "notes": ["The limits are from vacancies of La, Zn, Pd and O; interstitial La, Zn, Pd and O; the antisites O on La, O on Zn, O on Pd, La on O, La on Zn, Zn on O, Pd on O, Pd on La, Pd on Zn, La on Pd, Zn on La and Zn on Pd. Net charges are in brackets, with any spin. With its electrons paired, each is taken at its usual charges, or, if it has none, at growing charges of both signs, up to one that is too great for it, and beyond 4 only as far as its ions' full charges lead. Unpaired electrons are tried where one of those states has a level for them. A listed state needn't be the defect's stable one anywhere in the gap, and at a high charge may include carriers that the host traps beside it. The supercell has 80 atoms, and its images lie 11.2 Å apart. There, at one mean-value k-point, away from Γ, VASP relaxed 132 defect structures with PBEsol, and then, with r²SCAN, each defect's best at each charge that it held. A relaxation stops, often at its first step in the second functional, once it is predicted to gain under 4 meV more in the first or 8 meV in the second, and that gain is counted. One that runs out of steps may have up to 50 meV left. The size correction (after Kumagai and Oba) uses a static permittivity of 22 to 23 by axis.", "A limit is the Fermi level at which the first of these native defects costs nothing, and says nothing of whether a dopant dissolves or is shallow.", "The remaining notes are on the crystal's structure and ground state.", "The gap of an oxide of Zn, Cd, In or tetravalent Sn in r²SCAN is often half the real one."], "structure": {"cell": {"a": 5.583, "b": 5.652, "c": 9.673, "beta": 125.22}, "sites": [["La", "4e", 0.2594, 0.0451, 0.7496], ["Zn", "2a", 0, 0, 0], ["Pd", "2d", 0.5, 0, 0.5], ["O", "4e", 0.169, 0.0186, 0.253], ["O", "4e", 0.2573, 0.7064, 0.0448], ["O", "4e", 0.3409, 0.213, 0.0456]], "relaxed_in": "r²SCAN", "starting_structure": "a calculated one from the Alexandria database"}, "values": {"host_band_gap_eV": 2.94, "p_type_limit_above_valence_band_eV": 1.18, "n_type_limit_below_conduction_band_eV": 0.7, "growth_for_these_limits": "the one that needs the least gas"}, "ground_state": {"method": "r²SCAN", "program": "our DFT code", "energy_above_hull_meV_per_atom": 0, "magnetic_order": "none"}, "notes_on_the_results": {"notes": ["Aligned by the mean electrostatic potential, HSE06's valence-band top lies 0.97 eV below r²SCAN's, and its conduction-band bottom 0.30 eV above r²SCAN's, whose gap is 1.67 eV with the supercell's settings. In compounds of Pd, HSE06's gap may err either way, and the limits with it, which we haven't checked. The chemical potentials are bounded by the crystal's competing phases, calculated in our DFT code with r²SCAN at 0 K, and by O₂ at 1000 K and 1 bar, with free energies from CODATA and the NIST-JANAF tables. Any lower form of its own formula is ignored.", "p-type limit: 1.18 eV, counted from the valence-band top into the gap. With the Fermi level there, Pd on Zn (2+) costs nothing. This is with chemical potentials, counted from the elements at 0 K, of −7.79 eV for La, −2.33 eV for Zn, −0.65 eV for Pd and −0.95 eV for O, in equilibrium with solid ZnO from the Materials Project, solid La₂Pd₂O₅ from the Materials Project and solid La₂O₃ from the Materials Project. By these energies the crystal can't form from O₂ at 1000 K and 1 bar (−1.10 eV for O), so the growth that needs the least of that gas is taken, whether or not it is the best. For p-type doping it is usually the worst.", "In that growth, with the Fermi level at the valence-band top, the formation energies, in the order in which the donors would pin it, are −2.36 eV for Pd on Zn (2+), −0.68 eV for Pd on Zn (+, spin 1/2), −1.13 eV for the O vacancy (2+), −0.83 eV for Pd on O (4+), −0.18 eV for Zn on O (4+), −0.04 eV for the O vacancy (+, spin 1/2), 0.04 eV for interstitial Pd (4+), 0.06 eV for interstitial Zn (2+), 0.29 eV for La on O (5+), 0.33 eV for Pd on O (3+, spin 1/2), 0.40 eV for Zn on O (3+, spin 1/2), 0.95 eV for La on O (4+, spin 1/2), 0.56 eV for La on Zn (+), 1.38 eV for Zn on O (2+), 2.12 eV for La on O (3+), 1.54 eV for Pd on O (2+), 2.95 eV for interstitial La (3+), 1.89 eV for Pd on La (+), 5.02 eV for interstitial La (2+, spin 1/2), 5.52 eV for O on Zn (2+) and 3.55 eV for Pd on O (+, spin 1/2). For La on O (+) there is only a rough estimate from PBEsol, by which it would pin the Fermi level later. Pd on Zn (2+) has 6 O at 2.03 Å, where Zn had 6 O at 2.07 Å.", "n-type limit: 0.70 eV, counted from the conduction-band bottom into the gap. With the Fermi level there, Zn on Pd (2−) costs nothing. This is in the same growth.", "In that growth, with the Fermi level at the conduction-band bottom, the formation energies, in the order in which the acceptors would pin it, are −1.40 eV for Zn on Pd (2−), −0.94 eV for the Zn vacancy (2−), −0.82 eV for the Pd vacancy (4−), 0.00 eV for the La vacancy (3−), 0.14 eV for Zn on Pd (−, spin 1/2), 1.93 eV for O on Pd (4−), 2.41 eV for O on La (3−), 1.66 eV for O on Zn (2−), 1.69 eV for the La vacancy (2−, spin 1/2), 0.86 eV for Zn on La (−), 2.62 eV for O on Pd (3−, spin 1/2), 3.60 eV for O on Zn (4−), 3.38 eV for O on Zn (3−, spin 1/2), 2.61 eV for interstitial O (2−), 2.99 eV for O on La (2−, spin 1/2), 3.74 eV for O on Pd (2−), 1.94 eV for La on Pd (−), 2.89 eV for interstitial O (−, spin 1/2), 3.14 eV for O on Zn (−, spin 1/2), 4.38 eV for O on La (−), 6.18 eV for O on Pd (−, spin 1/2) and 8.15 eV for La on O (−). Where a defect costs more at a greater charge, by these energies it never takes that charge with the Fermi level in the gap. For O on Pd (6−) there is only a rough estimate from PBEsol, by which it would pin the Fermi level later. Zn on Pd (2−) has 6 O at 2.09 Å, where Pd had 6 O at 2.01 Å.", "Interstitial Pd (3+), O on La (+), O on Zn (4+), O on Zn (+), O on Zn (3+), O on Pd (2+), O on Pd (+), Pd on O (6+), Pd on O (5+) and Pd on La (2+) are left out, since each doesn't hold that charge here, and takes electrons from the valence band or from distant atoms. O on La (5−), O on La (4−), La on O (3−), La on O (2−), Zn on O (2−), Zn on O (−), Pd on O (2−) and Pd on O (−) are left out, since each doesn't hold that charge here, and gives electrons to the conduction band or to distant atoms. Whether a defect holds a charge was tested only in PBEsol or r²SCAN, so a state that is left out might be held with the Fermi level between r²SCAN's band edge and HSE06's. One of the runs for each of O on Zn (4+) and O on La (5−) gave no usable energy, so a cheaper form may have been missed. A hole or an electron in a wide orbital that is made of a band's own states is taken to move with that band's edge from r²SCAN to HSE06. The formation energies above include that change, which is 0.97 eV for O on Pd (−, spin 1/2)."]}, "run_times": {"this_property": ["Our DFT code, r²SCAN single point (20 atoms, 36 k-points): 16 s on 4 vCPUs (Intel Xeon).", "Our DFT code, HSE06 single point (20 atoms, 32 k-points): 1.9 min on 16 vCPUs (Intel Xeon).", "Our DFT code, r²SCAN single point with band energies (20 atoms, 72 k-points, bands at 4 k-points): 24 s on 4 vCPUs (Intel Xeon).", "Our DFT code, r²SCAN DFPT Γ-point phonons, permittivity and Born charges with their ground state (20 atoms, 75 k-points, further k-points of its own for the field's response): 82 s on 16 vCPUs (Intel Xeon).", "pydefect, finite-size charge corrections, 173 runs: 1 to 3 s each on 4 vCPUs (AMD EPYC), summing to 5.3 min.", "Its runs, timed or not, include those on the perfect crystal, and any on an element, but not those behind its hull of competing phases."]}}